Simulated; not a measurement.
{"formula": "Ag2WO4", "space_group": "Fd-3m", "property": "relaxed structure and ground state", "method": {"name": "optB88-vdW", "program": "VASP 6.6.1", "in_general": "The crystal is relaxed with density functional theory in VASP, a plane-wave PAW code, using optB88-vdW, a nonlocal van der Waals functional, with spin. DFT starts from a learned potential's guess (PET-MAD or PET-OMat) where that lies near the starting structure, and from the starting structure too where the guess goes far. A few collinear magnetic orders are tried wherever a moment survives, and the relaxation keeps the starting symmetry unless such an order lowers it. All this is at 0 K, for perfectly ordered crystals, without zero-point energy, spin–orbit coupling or a Hubbard U. VASP gives the energies, forces and stresses, and our own optimiser moves the atoms and the cell, with the stress corrected for the finite cutoff."}, "values": {"volume_Å3_per_atom": 14.85, "density_g_per_cm3": 7.41, "formation_energy_eV_per_atom": -1.413, "band_gap_eV": 1.63, "least_direct_gap_eV": 1.63, "magnetic_order": "none"}, "structure": {"origin_choice": 2, "cell": {"a": 9.404}, "sites": [["Ag", "16c", 0, 0, 0], ["W", "8b", 0.375, 0.375, 0.375], ["O", "32e", 0.2643, 0.2643, 0.2643]], "relaxed_in": "optB88-vdW", "starting_structure": "a calculated one from the Open Quantum Materials Database", "before_relaxation": {"space_group": "Fd-3m", "origin_choice": 2, "cell": {"a": 9.34}, "sites": [["Ag", "16c", 0, 0, 0], ["W", "8b", 0.375, 0.375, 0.375], ["O", "32e", 0.2635, 0.2635, 0.2635]]}}, "notes_on_the_results": {"notes": ["Relaxed Ag₂WO₄: space group Fd-3m, 14 atoms in the primitive cell, 14.85 Å³ per atom, 7.41 g/cm³", "Neighbours: Ag has 6 O at 2.49 Å [AgO₆ octahedron, angles 84 to 96°]. W has 4 O at 1.80 Å [WO₄ tetrahedron]. O has 1 W at 1.80 Å and 3 Ag at 2.49 Å. The shortest Ag–Ag distance is 3.32 Å and Ag–W 3.90 Å.", "Formation energy: −1.413 eV per atom, from fcc Ag (space group Fm-3m), bcc W (space group Im-3m) and O₂ molecules.", "Magnetism: no moments survive from a start with parallel spins.", "Band gap (optB88-vdW): 1.63 eV, direct, at Γ."]}, "run_times": {"this_calculation": ["The learned potential PET-MAD, first guess at the structure, which DFT may not use (14 atoms): 17 s on 4 vCPUs (AMD EPYC).", "VASP, optB88-vdW single point, 2 runs (14 atoms): 72 s (3×3×3 k-mesh, spin-polarised, light settings) and 7.5 min (5×5×5 k-mesh) on 16 vCPUs.", "The learned potential PET-OMat, finite-difference Hessian to precondition DFT's relaxation (14 atoms): 12 s on 4 vCPUs (AMD EPYC).", "VASP, optB88-vdW relaxation (14 atoms, 3×3×3 k-mesh, 3 steps): 95 s on 16 vCPUs (AMD EPYC).", "VASP, optB88-vdW single point with band energies (14 atoms, 4×4×4 k-mesh, bands at 34 k-points): 3.0 min on 16 vCPUs (Intel Xeon).", "Together these used 3.5 vCPU-hours."]}}